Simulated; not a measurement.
{"formula": "Bi3FeMo2O12", "space_group": "C2/c", "property": "the electronic and static permittivities, Born charges and optical vibrations at Γ", "method": {"name": "the dielectric response, starting from the crystal as relaxed in PBE0", "program": "our DFT code", "run_in": "PBE0", "as_run": ["Our DFT code calculated the response to a field by perturbation theory in PBE0, for the relaxed crystal, in its magnetic order and averaged over that order's domains."], "by_quantity": ["birefringence: PBE0, of the electrons alone, at long wavelengths; in size", "refractive index: PBE0, of the electrons alone, at long wavelengths"], "in_general": "Perturbation theory gives the electronic permittivity and, except in most magnets, the Born charges. Where it can't take the ground state's functional, another stands in. Harmonic vibrations give the ions' part. Against measurements, r²SCAN's electronic permittivity was typically 5% off (HSE06's 2%), at worst 31% high or 66% low, and the top frequency 3%. Across 120 crystals, r²SCAN's static permittivity was typically 4% off below 20, and 21% above. Our DFT code gives the electrons' response and force constants. A repeat uses VASP. Our own scripts take slopes where runs give only forces or Berry phases, impose symmetry and sum rules, find the modes, and apply Gonze and Lee's formulas."}, "values": {"electronic_permittivity": 4.9, "static_permittivity": null, "refractive_index": 2.215, "birefringence": 0.097, "lowest_optical_vibration_at_Γ_in_cm⁻¹": null, "highest_vibration_at_Γ_without_the_longitudinal_shift_in_cm⁻¹": null, "highest_vibration_at_Γ_with_the_longitudinal_shift_in_cm⁻¹": null}, "structure": {"cell": {"a": 16.941, "b": 11.747, "c": 5.283, "beta": 107.36}, "sites": [["Bi", "4e", 0, 0.1593, 0.25], ["Bi", "8f", 0.1511, 0.3889, 0.4057], ["Fe", "4e", 0, 0.6184, 0.25], ["Mo", "8f", 0.1691, 0.1298, 0.9285], ["O", "8f", 0.0488, 0.2987, 0.5244], ["O", "8f", 0.0875, 0.4586, 0.0038], ["O", "8f", 0.0934, 0.0498, 0.7065], ["O", "8f", 0.1159, 0.2101, 0.1215], ["O", "8f", 0.2157, 0.2131, 0.7408], ["O", "8f", 0.2473, 0.0444, 0.14]], "relaxed_in": "PBE0", "starting_structure": "a calculated one from the Materials Project"}, "notes_on_the_results": {"notes": ["Our DFT code calculated the response to a field by perturbation theory in PBE0, for the relaxed crystal, in its magnetic order and averaged over that order's domains.", "Electronic permittivity ε∞, with the ions held: 4.64 along b, and from 5.02 to 5.06 in the plane of a and c, with a mean of 4.90. Well below the gap and above the vibrations, the mean gives a refractive index of 2.215, and the birefringence is 0.097.", "Born charges in e, as means over directions, with their range over an element's sites: Bi +4.93 to +4.96, Fe +3.49, Mo +5.36, O −2.75 to −2.05.", "The run for the vibrations at Γ was stopped at our time limit, so neither they nor the static permittivity are given."]}, "run_times": {"this_calculation": ["Our DFT code, PBE0 DFPT Γ-point phonons with their ground state, unfinished (72 atoms, 8 k-points, spin-polarised): 20 h on 32 vCPUs (AMD EPYC).", "Our DFT code, PBE0 single point (72 atoms, 8 k-points, spin-polarised): 3.8 min on 16 vCPUs (AMD EPYC).", "Our DFT code, PBE0 DFPT permittivity and Born charges with their ground state (72 atoms, 8 k-points, spin-polarised): 4.8 h on 32 vCPUs (AMD EPYC).", "Together these used 796 vCPU-hours."]}}